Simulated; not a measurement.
{"step": "Si• + HF → Si–F + H", "site": "a dangling bond on Si, backed by three C", "place": "0.8 Å into the 4H-SiC from interface 1, the Si face, (0001), of 4H-SiC under Al₂O₃", "stack": "Al₂O₃ on 4H-SiC(0001)", "series": ["a molecule that passivates one dangling bond and frees an H atom (at H158, a dangling bond on Si, backed by three C) in a stack of Al₂O₃ on 4H-SiC(0001), by the molecule"], "model": "The clean cell has 285 atoms and is 11.1 × 11.1 Å in the plane. It repeats 12 Å of 4H-SiC and 12 Å of amorphous Al₂O₃, with no vacuum. The cell is a periodic stack of 12 Å of 4H-SiC(0001), at its own r²SCAN lattice in the plane, and 12 Å of amorphous Al₂O₃, of about 3.1 g/cm³. The channel's two faces have 13 Si–O, 7 C–Al, 6 C–O, 2 C–H and 2 Si–H bonds. The film has just enough oxygen to close every shell. The learned potentials NEP89 and PET-MAD melted the film and cooled it over about 90 ps, with restraints that kept the faces' chosen bonds, the layers and a small dipole, and kept it from crystallising. It was chosen from several such quenches for a clean gap and a weak field in the channel, in r²SCAN. r²SCAN made and undid 12 defects in it, to let it settle, and relaxed its atoms and its period. A real interface has many local structures, and this is only one model. The disorder of so small a cell leaves a built-in field of about 0.9 V/nm in the film, in HSE06, which shifts its levels with depth.", "method": "Plane-wave PAW DFT in our DFT code, with waves that fade out about a cutoff of 510 eV and end at 561, the one k-point (¼, ¼, ¼) and 0.01 eV of Gaussian smearing. A model of springs sketched routes for this step, with its possible partners and the sides from which they meet. A learned potential followed those, and proposed 2 routes. The meta-GGA r²SCAN took a single point at each one's top, and relaxed the ends of each, with all atoms free in a fixed lattice. It ran a climbing-image nudged elastic band of five inner images on 2 of them, and the one with about the lowest top is given, with a preference for the named bonds and for low ends. The screened hybrid HSE06 then relaxed that route's ends and band again. The values in the double range-separated hybrid HISS and the long-range corrected hybrid LC-ωPBE are single points on HSE06's structures. The values in r²SCAN+rVV10 and the GGA RPBE are single points on r²SCAN's structures. The periodic images of each stage's fitted dipole are removed by this study's own model of layered dielectrics. Every functional's start, top and end were solved with a search for lower electronic states. This is one step at one site of one model, and another mechanism can be lower. The energies have no vibrations, tunnelling or temperature.", "known_errors": "Against 10 measured activation energies of H₂'s reaction with dangling bonds and of the H's loss, with zero-point terms, HSE06 was 0.35 eV off on average (16% of their size). That missed our marks, but beat predicting no change between like cases. The others' mean misses were: HISS 0.36 eV (17%), r²SCAN 0.39 eV (18%). At the Si and Ge of a channel, its barriers counted from H₂ in the gas were on average 0.33 eV too low (21%), and its energies to free an H atom 0.48 eV too high (18%). Some of the measured barriers count from H₂ dissolved in the oxide, which could move that first error by 0.1 eV (6%) either way. Those are all in Si, SiGe, SiC or SiO₂, and no other material's, passivant's or step's energy was checked. In 162 cases drawn at random, a wider search from another seed found a top over 0.1 eV lower in r²SCAN for 11, by up to 1.05 eV (65% of its barrier). In 124 cases, VASP's r²SCAN barrier on the same structures differed by 0.01 eV on average (0.9%). A site alone was relaxed once from the clean stack's structure, with no search for lower forms. ", "conventions": "The reaction energy is the end's less the start's. Each is this route's own local minimum, with the reactants or the products side by side, and their lowest form can lie well under it. Atoms keep their numbers in the clean stack, but for added ones and the site's own H, which follow those, and z runs across the layers. Each near atom is given in one periodic image, so a bond may cross the cell's edge. An IAO charge is an atom's charge in our DFT code's intrinsic atomic orbitals.", "bonds_in_HSE06": {"broken": ["O211–Al253", "F286–H287"], "formed": ["Si143–F286"]}, "barrier_eV": {"HSE06": 1.03, "HISS": 1.1, "LC-ωPBE": 1.03, "r²SCAN": 0.88, "r²SCAN+rVV10": 0.89, "RPBE": 0.78}, "reverse_barrier_eV": {"HSE06": 0.81, "HISS": 0.84, "LC-ωPBE": 0.88, "r²SCAN": 0.76, "r²SCAN+rVV10": 0.76, "RPBE": 0.72}, "reaction_energy_eV": {"HSE06": 0.22, "HISS": 0.26, "LC-ωPBE": 0.15, "r²SCAN": 0.12, "r²SCAN+rVV10": 0.12, "RPBE": 0.06}, "eV over the neutral dangling bond alone and HF in the gas": {"start": {"HSE06": -0.26, "HISS": -0.35, "LC-ωPBE": -0.27, "r²SCAN": -0.45, "r²SCAN+rVV10": -0.63, "RPBE": 0.3}, "top": {"HSE06": 0.77, "HISS": 0.75, "LC-ωPBE": 0.75, "r²SCAN": 0.43, "r²SCAN+rVV10": 0.26, "RPBE": 1.08}, "end": {"HSE06": -0.04, "HISS": -0.09, "LC-ωPBE": -0.13, "r²SCAN": -0.33, "r²SCAN+rVV10": -0.5, "RPBE": 0.36}}, "eV over the neutral passivated site alone and a free H atom": {"start": {"HSE06": 0.33, "HISS": 0.39, "LC-ωPBE": 0.49, "r²SCAN": 0.29, "r²SCAN+rVV10": 0.2, "RPBE": 0.54}, "top": {"HSE06": 1.36, "HISS": 1.49, "LC-ωPBE": 1.51, "r²SCAN": 1.16, "r²SCAN+rVV10": 1.09, "RPBE": 1.33}, "end": {"HSE06": 0.55, "HISS": 0.65, "LC-ωPBE": 0.63, "r²SCAN": 0.41, "r²SCAN+rVV10": 0.33, "RPBE": 0.61}}, "reaction_energy_between_the_separated_parts_eV": {"HSE06": -0.59, "HISS": -0.74, "LC-ωPBE": -0.76, "r²SCAN": -0.73, "r²SCAN+rVV10": -0.83, "RPBE": -0.25}, "agreement_of_the_functionals": {"spread_of_the_barrier": "0.32 eV, or 31% of HSE06's barrier", "all_give_the_reaction_energy_one_sign": true}, "paths": {"HSE06": {"distance_along_it_angstrom": [0.0, 1.29, 2.47, 3.69, 4.82, 5.7, 6.52], "uncorrected_energy_eV": [0.0, 0.14, 0.32, 0.55, 1.03, 0.37, 0.21], "lengths_angstrom": {"Si143–F286": [4.17, 3.42, 3.24, 2.92, 2.36, 1.74, 1.64], "O211–Al253": [2.05, 2.39, 2.44, 2.49, 2.53, 2.52, 2.44], "F286–H287": [0.99, 0.96, 0.94, 0.97, 1.42, 1.98, 2.09]}}, "r²SCAN": {"distance_along_it_angstrom": [0.0, 1.35, 2.69, 3.87, 5.01, 5.91, 6.72], "uncorrected_energy_eV": [0.0, 0.14, 0.28, 0.53, 0.88, 0.25, 0.11], "lengths_angstrom": {"Si143–F286": [4.18, 3.4, 3.02, 2.9, 2.4, 1.75, 1.65], "O211–Al253": [2.05, 2.45, 2.5, 2.53, 2.59, 2.58, 2.5], "F286–H287": [1.01, 0.97, 0.95, 0.99, 1.44, 1.96, 2.09]}}}, "hydrogen's_vibrations_in_r²SCAN": {"moving_atoms_with_all_others_held": ["H287"], "harmonic_modes_per_cm": {"start": [935, 1154, 2355], "top": [391, 524, 1351], "end": [616, 690, 827]}, "note": "The top's unstable mode needs atoms that are held here, so it isn't among these, and the top's zero-point term keeps a mode too many.", "zero_point_energy_to_add_eV": {"barrier": {"H": -0.135, "D": -0.096}, "reverse_barrier": {"H": 0.008, "D": 0.006}, "reaction_energy": {"H": -0.143, "D": -0.101}}}, "rates": {"about": "Estimates as (kT/h) exp(−barrier/kT), with any zero-point term above, and with no entropy or tunnelling. They are for atoms that already lie as at that end, so the supply of a reactant isn't in them. A barrier under 0.15 eV has none, nor has a path with no top between its ends, or an end that is held or that lies over a dip. The isotope ratio is from the harmonic partition functions of the modes above. An error of 0.1 eV is a factor of 18 at 125 °C, and of 6 at 400 °C.", "forward at 125 °C": {"log10_per_second": {"HSE06": 1.6, "HISS": 0.7, "LC-ωPBE": 1.6, "r²SCAN": 3.5, "r²SCAN+rVV10": 3.4, "RPBE": 4.8}, "spread_in_decades": 4.1, "rate_over_that_with_D_for_every_moving_H": 2.5}, "forward at 400 °C": {"log10_per_second": {"HSE06": 6.4, "HISS": 5.9, "LC-ωPBE": 6.4, "r²SCAN": 7.6, "r²SCAN+rVV10": 7.5, "RPBE": 8.3}, "spread_in_decades": 2.4, "rate_over_that_with_D_for_every_moving_H": 1.5}, "reverse at 125 °C": {"log10_per_second": {"HSE06": 2.6, "HISS": 2.2, "LC-ωPBE": 1.7, "r²SCAN": 3.2, "r²SCAN+rVV10": 3.2, "RPBE": 3.7}, "spread_in_decades": 2.0, "rate_over_that_with_D_for_every_moving_H": 0.9}, "reverse at 400 °C": {"log10_per_second": {"HSE06": 7.0, "HISS": 6.8, "LC-ωPBE": 6.5, "r²SCAN": 7.4, "r²SCAN+rVV10": 7.4, "RPBE": 7.7}, "spread_in_decades": 1.2, "rate_over_that_with_D_for_every_moving_H": 0.9}}, "electrons_in_HSE06": {"gap of 4H-SiC, eV": 3.13, "start": {"iao_charges": {"F286": -0.49, "H287": 0.43, "Si143": 0.79}, "hirshfeld_spins": {"Si143": 0.57}, "localised orbitals over the valence edge of 4H-SiC": [{"eV": 0.78, "spin": "up", "filling": 1.0, "largest_shares": {"Si143": 0.5}}, {"eV": 3.14, "spin": "down", "filling": 0.0, "largest_shares": {"Si143": 0.4}}]}, "top": {"iao_charges": {"F286": -0.47, "H287": 0.17, "Si143": 1.05}, "hirshfeld_spins": {"H287": 0.26, "F286": 0.22, "Si143": 0.21, "C131": 0.08}, "localised orbitals over the valence edge of 4H-SiC": [{"eV": -0.49, "spin": "up", "filling": 1.0, "largest_shares": {"H287": 0.14, "C131": 0.07, "F286": 0.07, "Si143": 0.04}}, {"eV": 1.95, "spin": "down", "filling": 0.0, "largest_shares": {"H287": 0.33, "F286": 0.17, "Si143": 0.14, "C131": 0.08}}]}, "end": {"iao_charges": {"F286": -0.49, "H287": 0.03, "Si143": 1.3}, "hirshfeld_spins": {"H287": 0.39, "O162": 0.15, "Si143": 0.06, "O159": 0.06}, "localised orbitals over the valence edge of 4H-SiC": [{"eV": 0.19, "spin": "up", "filling": 1.0, "largest_shares": {"H287": 0.4, "O162": 0.18, "O159": 0.07}}, {"eV": 3.25, "spin": "down", "filling": 0.0, "largest_shares": {"H287": 0.39, "O162": 0.1}}]}}, "ends_in_HSE06": {"start": [{"atom": "F286", "bonds_angstrom": {"H287": 0.994}}, {"atom": "H287", "bonds_angstrom": {"F286": 0.994}}, {"atom": "Si143", "bonds_angstrom": {"C131": 1.875, "C126": 1.886, "C127": 1.888}, "bond_angles_degrees": [110.2, 110.3, 111.7]}], "end": [{"atom": "F286", "bonds_angstrom": {"Si143": 1.644}}, {"atom": "H287", "bonds_angstrom": {}}, {"atom": "Si143", "bonds_angstrom": {"F286": 1.644, "C131": 1.864, "C127": 1.869, "C126": 1.883}, "bond_angles_degrees": [99.4, 108.8, 109.8, 110.2, 112.5, 115.3]}]}, "near_atoms_in_HSE06_angstrom": {"start": {"H287": [0.87, 1.51, 1.26], "F286": [0.36, 1.49, 2.11], "Si143": [-0.29, -0.63, -1.42], "O162": [1.87, 1.42, 0.26], "C131": [1.42, -0.14, -2.01], "C127": [-1.6, 0.6, -2.0], "O159": [-1.34, 2.42, 0.24], "Si147": [1.82, 1.57, -1.37], "Si144": [-1.19, 2.32, -1.4], "C126": [-0.72, -2.37, -2.01], "Al274": [-2.5, -1.42, 1.61], "O154": [-3.22, 0.03, 0.29], "O199": [-2.23, 0.23, 2.4], "Al175": [3.13, 0.55, 1.22], "C132": [0.53, 2.8, -1.98], "O157": [0.6, -3.63, 0.23], "O153": [-2.25, -2.81, 0.29], "O257": [-1.1, -2.4, 2.38], "O215": [2.66, -0.04, 2.9], "Si138": [-2.42, -2.84, -1.39], "Si116": [1.41, -0.14, -3.9], "Si112": [-1.59, 0.6, -3.89], "Al197": [-0.85, 3.98, 1.13], "O211": [0.0, 3.89, 2.89], "Si111": [-0.72, -2.36, -3.91], "O196": [-0.57, 1.18, 4.57], "O205": [3.65, 2.06, 2.26], "Al281": [-1.24, 2.78, 3.75], "Al253": [-0.69, 5.57, 3.86]}, "top, those over 0.1 Å from the start": {"H287": [0.0, 0.0, 0.0], "F286": [-0.74, -0.97, 0.73], "Si143": [-0.26, -0.56, -1.55], "O159": [-1.23, 2.47, 0.26], "Al274": [-2.31, -1.43, 1.59], "O157": [0.54, -3.69, 0.29], "O153": [-2.31, -2.93, 0.32], "O257": [-1.15, -2.64, 2.49], "Al197": [-0.76, 4.03, 1.17], "O211": [0.14, 3.52, 2.79], "Al253": [-0.74, 5.6, 3.94]}, "end, those over 0.1 Å from the start": {"H287": [0.22, 1.1, -0.15], "F286": [-0.46, -0.84, 0.21], "O211": [0.11, 3.6, 2.81]}}, "other_routes_in_r²SCAN": ["Its top lies 0.45 eV under the given one's, and in it C8–O171 also breaks."], "run_times": ["r²SCAN relaxation in our DFT code (285 atoms): 49 s on 16 vCPUs (AMD EPYC).", "r²SCAN single point with a search for lower states in our DFT code, 6 runs (284 to 286 atoms): 80 to 375 s each on 16 vCPUs (AMD EPYC, Intel Xeon).", "sketches of the reaction's routes from a model of springs: 3 s on 2 vCPUs (Intel Xeon).", "searches for saddles and their ends with a learned potential, and not DFT (286 atoms): 76 s on one shared H100.", "r²SCAN single point in our DFT code, 2 runs (286 atoms): 54 to 202 s each on 16 vCPUs (AMD EPYC, Intel Xeon).", "r²SCAN relaxation of a reaction's end in our DFT code, 6 runs (284 to 286 atoms): 124 to 531 s each on 16 vCPUs (AMD EPYC, AMD EPYC 9755, Intel Xeon, Intel Xeon 6975P-C).", "r²SCAN elastic band in our DFT code, 2 runs (286 atoms): 4,277 to 5,977 s each on 16 vCPUs (AMD EPYC 9755, Intel Xeon).", "HSE06 relaxation in our DFT code (285 atoms): 221 s on 16 vCPUs (AMD EPYC).", "HSE06 single point with a search for lower states in our DFT code, 2 runs (284 to 285 atoms): 29 to 33 s each on one H200.", "HSE06 relaxation of a reaction's end in our DFT code, 2 runs (286 atoms): 785 to 1,900 s each on 16 vCPUs (Intel Xeon).", "HSE06 elastic band in our DFT code (286 atoms): 204 s on one H100.", "HSE06 single point with a search for lower states in our DFT code, 4 runs (285 to 286 atoms): 32 to 46 s each on one H100.", "HSE06 relaxation of a reaction's end in our DFT code (284 atoms): 20 s on one H200.", "HSE06 relaxation of a reaction's end in our DFT code (285 atoms): 13 s on one H100.", "HISS single point with a search for lower states in our DFT code, 5 runs (284 to 286 atoms): 43 to 63 s each on one H100.", "HISS single point with a search for lower states in our DFT code (285 atoms): 75 s on one H200.", "RPBE single point with a search for lower states in our DFT code, 6 runs (284 to 286 atoms): 59 to 524 s each on 16 vCPUs (AMD EPYC, Intel Xeon).", "r²SCAN+rVV10 single point with a search for lower states in our DFT code, 6 runs (284 to 286 atoms): 79 to 330 s each on 16 vCPUs (AMD EPYC, Intel Xeon).", "LC-ωPBE single point with a search for lower states in our DFT code, 4 runs (285 to 286 atoms): 61 to 75 s each on one H100.", "LC-ωPBE single point with a search for lower states in our DFT code, 2 runs (284 to 285 atoms): 56 to 71 s each on one H200.", "r²SCAN displacements of hydrogen in our DFT code, 3 runs (286 atoms): 219 to 786 s each on 16 vCPUs (AMD EPYC, Intel Xeon)."]}